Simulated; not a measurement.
{"formula": "PbBi2Se4", "space_group": "R-3m", "property": "refractive index and optical absorption", "method": {"name": "r²SCAN+rVV10 by independent particles, moved to HSE06's gap, without excitons, local fields, phonons or spin–orbit coupling", "program": "dft", "known_error": "In our test on PbTe, whose gap spin–orbit coupling nearly closes, this method falsely made it a solar cell of 28% efficiency."}, "notes": ["Local fields would lower the index and the absorption most for light polarised perpendicular to its layers. In our tests on four layered semiconductors, that index less the one within the layers was 0.2 to 0.6 too high, so a large birefringence may be half the real one, and a small one many times too small or of the wrong sign. If p, d or f levels of Pb and Bi form a band edge, spin–orbit coupling mixes them, which can brighten a weak or forbidden transition, though not one that parity forbids.", "The onsets share the error of HSE06's gap. In our tests on 56 compounds of Tl, Pb or Bi, HSE06 without spin–orbit coupling missed the measured gap by 0.5 eV on average, and was usually too wide.", "Coordinates of k are in the reciprocal axes of the conventional cell.", "The remaining notes are on the crystal's structure and ground state.", "The ground state's two gaps alone don't show whether spin–orbit coupling has inverted the bands.", "Without spin–orbit coupling, the gap in r²SCAN+rVV10 of a compound of Pb, Bi or Po can be far wider than the real one, as it is in PbTe and Bi₂Te₃.", "With spin–orbit coupling a gap in r²SCAN+rVV10 is usually too narrow, unless the bands are inverted, so it needn't be nearer the real one than the gap without."], "caution": "Some of these results are doubtful; see the notes after them.", "values": {"refractive_index_at_long_wavelengths": 4.06, "electronic_permittivity": 16.5, "refractive_index_at_589_nm": 5.57, "refractive_index_at_589_nm_by_polarisation": {"across c": 5.93, "along c": 4.77}, "birefringence_at_long_wavelengths": 0.122, "birefringence_at_589_nm": 1.152, "abbe_number": null, "onset_of_direct_absorption_at_1_per_μm_eV": 1.45, "onset_above_band_gap_eV": 0.55, "onset_of_direct_absorption_at_10_per_μm_eV": 1.8, "direct_absorption_at_589_nm_per_μm": 18, "efficiency_of_an_ideal_solar_cell_0.5_μm_thick_by_direct_absorption_percent": 20.3}, "structure": {"cell": {"a": 4.193, "c": 39.977}, "sites": [["Pb", "3a", 0, 0, 0], ["Bi", "6c", 0, 0, 0.4275], ["Se", "6c", 0, 0, 0.1321], ["Se", "6c", 0, 0, 0.2872]], "relaxed_in": "r²SCAN+rVV10", "starting_structure": "a calculated one from the Materials Project"}, "ground_state": {"method": "r²SCAN+rVV10", "program": "dft", "energy_above_hull_meV_per_atom": 1, "magnetic_order": "none"}, "notes_on_the_results": {"notes": ["Spin–orbit coupling takes much of HSE06's gap, so this spectrum, which lacks it, may be far from the real one.", "Every transition is moved up by 0.20 eV, which makes the least direct gap 0.90 eV, as in HSE06. That is also its band gap.", "The transition across r²SCAN+rVV10's least direct gap, at the zone-boundary point k = (0, 0, 1.5), is weak: its Kane energy 2|p|²/m is 0.43 eV, as a mean over polarisations (0.00 across c and 1.3 along c). The first transition at that point whose mean Kane energy is 1 eV or more lies 1.14 eV higher.", "Direct absorption that is under 1 per μm, but can still matter in a thick piece, begins at the least direct gap of 0.90 eV.", "The polarisations' onsets lie close together: their spread, from where one reaches 1 per μm to where all do, is 0.01 eV.", "Up to 8 eV, the mean ε₂, smoothed by 0.1 eV, has a peak of 46 at 2.9 eV.", "Light of 589 nm lies above the direct gap, so the index there is the real part of a complex one, which we haven't tested and which can change fast with the wavelength. The mean index rises by 0.8670 from 656 to 486 nm, for an Abbe number of 5.3, which doesn't count, since the crystal absorbs at or near those wavelengths.", "Sunlight (AM1.5G) offers 52.1 mA/cm² above the band gap of 0.90 eV, of which a film 500 nm thick on a mirror, with no reflection at its front, absorbs 36.5. With only the radiative loss of a perfect absorber with that gap, a film's efficiency would be 20.3%.", "Spin–orbit coupling, which is left out, narrows the least direct gap by 0.69 eV, and may move the onsets by as much. A solar cell's efficiency could be far from this one.", "Spin–orbit coupling may invert these bands, which would make this spectrum's edge false."]}, "run_times": {"this_property": ["HSE06 single point with band energies (7 atoms, 100 k-points, bands at 4 k-points): 18 s on 16 vCPUs (AMD EPYC).", "r²SCAN+rVV10 single point with independent-particle optics (7 atoms, 169 k-points, 91 bands, k·p interpolation between the k-points): 27 s on 4 vCPUs (AMD EPYC).", "r²SCAN+rVV10 single point with independent-particle optics (7 atoms, 169 k-points, 1 k-point for the optics, 12 empty bands): 19 s on 4 vCPUs (AMD EPYC).", "Together these used 7.9 vCPU-minutes."]}}